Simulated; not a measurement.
{"formula": "LaIrSn", "space_group": "Pnma", "property": "Mössbauer parameters", "of": {"nucleus": "119Sn"}, "method": {"name": "r²SCAN", "program": "dft", "known_error": "In our tests its isomer shifts missed 27 measured ones by 0.12 mm/s on average, and its splittings were typically a quarter off, and too large for tin(II)."}, "notes": ["The parameters are for atoms at rest. Velocities are for the γ ray of 23.87 keV. The splitting has the sign of eQVzz, for the excited level's tabulated quadrupole moment Q of −132 mb (Stone, IAEA, INDC(NDS)-0833, 2021).", "The isomer shift is against CaSnO₃ or SnO₂, from the density at the nucleus by a straight line that is fitted to the measured shifts of 27 sites. How well it ranks similar crystals hasn't been tested.", "Spin–orbit coupling is left out, which can move the gradients at and beside Ir and Sn. In our tests it moved some heavy elements' by next to nothing, and Bi's in Bi₂Se₃ by over half.", "Where the asymmetry is near 1, the signs and Vzz's axis say little."], "values": {"sites": {"Sn": {"isomer_shift_mm_per_s": 1.72, "quadrupole_splitting_mm_per_s": 0.72, "Vzz_1e21_V_per_m2": -7.86, "asymmetry": 0.81, "Vzz_axis": "at 31° to its shortest bond (to Ir)"}}}, "structure": {"cell": {"a": 7.385, "b": 4.68, "c": 8.076}, "sites": [["La", "4c", 0.0341, 0.25, 0.1809], ["Ir", "4c", 0.2766, 0.25, 0.8943], ["Sn", "4c", 0.1522, 0.25, 0.5725]], "relaxed_in": "r²SCAN", "starting_structure": "a calculated one from the Alexandria database"}, "ground_state": {"method": "r²SCAN", "program": "dft", "energy_above_hull_meV_per_atom": 15, "magnetic_order": "none"}, "notes_on_the_results": {"notes": ["By Löwdin's projections, Sn's valence shell holds 1.36 s and 2.77 p electrons, of which the p orbital along the axis of Vzz holds 0.99 electrons, and the two across it 0.89 each on average. These counts move charge from anions to cations, so they compare only between sites with like neighbours, and to about 0.03 electron. In our tests an imbalance of under 0.2 electron followed the gradient poorly. In a few test crystals an s electron was worth about +3.6 mm/s of shift, and a p electron −0.4.", "The remaining notes are on the crystal's structure and ground state.", "The crystal lies 15 meV per atom above another structure of this formula, one from the Materials Project in space group P-62m."]}, "run_times": {"this_property": ["r²SCAN single point with electric field gradients, 2 runs (12 atoms): 10 s (320 k-points) and 24 s (672 k-points) on 16 vCPUs (Intel Xeon).", "r²SCAN single point (12 atoms, 320 k-points): 19 s on 16 vCPUs (Intel Xeon).", "Together these used 14 vCPU-minutes."]}}